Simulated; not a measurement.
{"formula": "BaY2O4", "space_group": "Pnma", "property": "Raman spectrum", "method": {"name": "harmonic modes at Γ, from force constants, Born charges and Raman tensors by perturbation theory in r²SCAN, with Placzek's formula for a powder's areas at 532 nm and 300 K, off resonance", "program": "The DFT code, with our own scripts for the modes, their symmetries and their areas", "known_error": "In our tests on 40 insulators, half of 110 measured Raman lines were met within 1.4%, and nine in ten within 7%; the line of largest area was the one that is measured strongest in 8 of 10 crystals (whose spectra we took from memory), and no efficiency was set against a measured one."}, "notes": ["Strongest means of largest area. Widths aren't calculated, and a narrow line may stand taller.", "The remaining notes are on the crystal's structure and ground state.", "The gap in r²SCAN is typically 20 to 30% too narrow, by our tests."], "caution": "Some of these results are doubtful; see the notes after them.", "structure": {"cell": {"a": 10.412, "b": 3.455, "c": 12.127}, "sites": [["Ba", "4c", 0.2468, 0.25, 0.1491], ["Y", "4c", 0.0735, 0.25, 0.3889], ["Y", "4c", 0.078, 0.25, 0.8911], ["O", "4c", 0.0709, 0.25, 0.5742], ["O", "4c", 0.2906, 0.25, 0.8405], ["O", "4c", 0.384, 0.25, 0.5183], ["O", "4c", 0.4813, 0.25, 0.283]], "relaxed_in": "r²SCAN", "starting_structure": "a calculated one from the Materials Project"}, "values": {"lines_allowed_by_symmetry": 42, "strongest_line_cm-1": 398, "strongest_line_percent_of_area": 13, "strongest_line_efficiency_1e-9_per_cm_per_sr": 26, "total_efficiency_1e-9_per_cm_per_sr": 210, "lines": [{"frequency_cm-1": 63, "symmetry": "B1g", "area_percent_of_strongest": 2, "kinetic_energy_and_motion": "Ba 96%"}, {"frequency_cm-1": 67, "symmetry": "B3g", "area_percent_of_strongest": 6, "kinetic_energy_and_motion": "Ba 99%"}, {"frequency_cm-1": 80, "symmetry": "Ag", "area_percent_of_strongest": 48, "kinetic_energy_and_motion": "Ba 50%, Y 41%"}, {"frequency_cm-1": 95, "symmetry": "Ag", "area_percent_of_strongest": 17, "kinetic_energy_and_motion": "Ba 87%"}, {"frequency_cm-1": 103, "symmetry": "B2g", "area_percent_of_strongest": 2, "kinetic_energy_and_motion": "Ba 73%, Y 25%"}, {"frequency_cm-1": 104, "symmetry": "B1g", "area_percent_of_strongest": 29, "kinetic_energy_and_motion": "Y 91%"}, {"frequency_cm-1": 111, "symmetry": "B2g", "area_percent_of_strongest": 3, "kinetic_energy_and_motion": "Ba 76%, Y 22%"}, {"frequency_cm-1": 112, "symmetry": "B3g", "area_percent_of_strongest": 6, "kinetic_energy_and_motion": "Y 94%"}, {"frequency_cm-1": 126, "symmetry": "B3g", "area_percent_of_strongest": 11, "kinetic_energy_and_motion": "Y 94%"}, {"frequency_cm-1": 129, "symmetry": "Ag", "area_percent_of_strongest": 5, "kinetic_energy_and_motion": "Y 45%, Ba 43%"}, {"frequency_cm-1": 133, "symmetry": "B1g", "area_percent_of_strongest": 2, "kinetic_energy_and_motion": "Y 92%"}, {"frequency_cm-1": 149, "symmetry": "B2g", "area_percent_of_strongest": 2, "kinetic_energy_and_motion": "Y 55%, O 36%"}, {"frequency_cm-1": 183, "symmetry": "B2g", "area_percent_of_strongest": "<1", "kinetic_energy_and_motion": "Y 60%, Ba 30%"}, {"frequency_cm-1": 191, "symmetry": "Ag", "area_percent_of_strongest": 10, "kinetic_energy_and_motion": "Y 59%, O 40%"}, {"frequency_cm-1": 203, "symmetry": "Ag", "area_percent_of_strongest": 62, "kinetic_energy_and_motion": "Y 49%, O 47%"}, {"frequency_cm-1": 205, "symmetry": "B2g", "area_percent_of_strongest": 4, "kinetic_energy_and_motion": "Y 54%, O 45%"}, {"frequency_cm-1": 216, "symmetry": "Ag", "area_percent_of_strongest": 20, "kinetic_energy_and_motion": "Y 67%, O 31%"}, {"frequency_cm-1": 222, "symmetry": "B2g", "area_percent_of_strongest": 9, "kinetic_energy_and_motion": "Y 48%, O 44%"}, {"frequency_cm-1": 247, "symmetry": "B2g", "area_percent_of_strongest": 31, "kinetic_energy_and_motion": "Y 88%"}, {"frequency_cm-1": 263, "symmetry": "Ag", "area_percent_of_strongest": 20, "kinetic_energy_and_motion": "Y 54%, O 39%"}, {"frequency_cm-1": 288, "symmetry": "B1g", "area_percent_of_strongest": 92, "kinetic_energy_and_motion": "O 92%; stretches Y–O"}, {"frequency_cm-1": 294, "symmetry": "B3g", "area_percent_of_strongest": 25, "kinetic_energy_and_motion": "O 94%; stretches Y–O"}, {"frequency_cm-1": 304, "symmetry": "Ag", "area_percent_of_strongest": 41, "kinetic_energy_and_motion": "Y 56%, O 39%"}, {"frequency_cm-1": 314, "symmetry": "B2g", "area_percent_of_strongest": 25, "kinetic_energy_and_motion": "O 92%; stretches Y–O"}, {"frequency_cm-1": 317, "symmetry": "Ag", "area_percent_of_strongest": 24, "kinetic_energy_and_motion": "O 96%; stretches Y–O"}, {"frequency_cm-1": 320, "symmetry": "B3g", "area_percent_of_strongest": 26, "kinetic_energy_and_motion": "O 97%; stretches Y–O"}, {"frequency_cm-1": 324, "symmetry": "B1g", "area_percent_of_strongest": 12, "kinetic_energy_and_motion": "O 98%; stretches Y–O"}, {"frequency_cm-1": 328, "symmetry": "B2g", "area_percent_of_strongest": 2, "kinetic_energy_and_motion": "O 91%; stretches Y–O"}, {"frequency_cm-1": 358, "symmetry": "Ag", "area_percent_of_strongest": 15, "kinetic_energy_and_motion": "O 94%; stretches Y–O"}, {"frequency_cm-1": 359, "symmetry": "B3g", "area_percent_of_strongest": 38, "kinetic_energy_and_motion": "O 99%; stretches Y–O"}, {"frequency_cm-1": 360, "symmetry": "B1g", "area_percent_of_strongest": 7, "kinetic_energy_and_motion": "O 99%; stretches Y–O"}, {"frequency_cm-1": 375, "symmetry": "B3g", "area_percent_of_strongest": 25, "kinetic_energy_and_motion": "O 97%; stretches Y–O"}, {"frequency_cm-1": 375, "symmetry": "B1g", "area_percent_of_strongest": 4, "kinetic_energy_and_motion": "O 97%; stretches Y–O"}, {"frequency_cm-1": 383, "symmetry": "B2g", "area_percent_of_strongest": "<1", "kinetic_energy_and_motion": "O 89%"}, {"frequency_cm-1": 398, "symmetry": "Ag", "area_percent_of_strongest": 100, "kinetic_energy_and_motion": "O 96%; stretches Y–O"}, {"frequency_cm-1": 420, "symmetry": "Ag", "area_percent_of_strongest": 25, "kinetic_energy_and_motion": "O 99%; stretches Y–O"}, {"frequency_cm-1": 421, "symmetry": "B2g", "area_percent_of_strongest": 15, "kinetic_energy_and_motion": "O 98%; stretches Y–O"}, {"frequency_cm-1": 475, "symmetry": "Ag", "area_percent_of_strongest": 22, "kinetic_energy_and_motion": "O 99%; stretches Y–O"}, {"frequency_cm-1": 479, "symmetry": "B2g", "area_percent_of_strongest": 5, "kinetic_energy_and_motion": "O 90%"}, {"frequency_cm-1": 538, "symmetry": "B2g", "area_percent_of_strongest": 3, "kinetic_energy_and_motion": "O 95%; stretches Y–O"}, {"frequency_cm-1": 571, "symmetry": "B2g", "area_percent_of_strongest": "<1", "kinetic_energy_and_motion": "O 94%; stretches Y–O"}, {"frequency_cm-1": 573, "symmetry": "Ag", "area_percent_of_strongest": 2, "kinetic_energy_and_motion": "O 96%; stretches Y–O"}], "optical_modes_by_where_symmetry_allows_them": {"Raman": "14Ag + 7B1g + 14B2g + 7B3g", "infrared": "13B1u + 6B2u + 13B3u", "neither Raman nor infrared": "7Au"}, "mean_electronic_permittivity": 4.0}, "ground_state": {"method": "r²SCAN", "program": "dft", "energy_above_hull_meV_per_atom": 0, "magnetic_order": "none"}, "notes_on_the_results": {"notes": ["The line at 288 cm⁻¹ is 92% as strong as the strongest, so a small error could make them change places.", "A separate calculation of its harmonic spectrum, by frozen waves, found no imaginary mode at its own wavevectors.", "The remaining notes are on the crystal's structure and ground state.", "Learned potentials relaxed some other structures of this formula and put them higher, and DFT didn't calculate them, so one may still be lower."]}, "run_times": {"this_property": ["r²SCAN DFPT Γ-point phonons, permittivity and Born charges with their ground state (28 atoms, 24 k-points, 24-point k-mesh for the density and further k-points of its own for the field's response): 56 s on 16 vCPUs (AMD EPYC).", "r²SCAN DFPT Raman tensors and χ⁽²⁾ with their ground state (28 atoms, 20 k-points, 42-point k-mesh for the density and further k-points of its own for the field's response): 2.4 min on 16 vCPUs (AMD EPYC).", "Together these used 53 vCPU-minutes."]}}